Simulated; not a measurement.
{"formula": "MgAl2S4", "space_group": "Fd-3m", "property": "spin–orbit splittings at the band edges", "method": {"name": "r²SCAN with spin–orbit coupling", "program": "dft", "known_error": "In our tests on 11 semiconductors with no atom heavier than tellurium, r²SCAN's split-off energies were typically 5% under the measured ones (in Carrier and Wei, arXiv:cond-mat/0403409), while its gaps are usually too narrow, and its spin splittings have had only one test against measurement (Sakano et al., arXiv:1205.3005)."}, "notes": ["The bands, and so the gap, were made self-consistent with spin–orbit coupling, with no atom moved.", "The crystal has an inversion, which with time reversal keeps every level twofold, so no band's spins are split.", "Coordinates of k are in the reciprocal axes of the conventional cell.", "The remaining notes are on the crystal's structure and ground state.", "The gap in r²SCAN is typically 20 to 30% too narrow, by our tests."], "structure": {"origin_choice": 2, "cell": {"a": 10.183}, "sites": [["Mg", "8a", 0.125, 0.125, 0.125], ["Al", "16d", 0.5, 0.5, 0.5], ["S", "32e", 0.2619, 0.2619, 0.2619]], "relaxed_in": "r²SCAN", "starting_structure": "a calculated one from the Alexandria database"}, "values": {"r²SCAN_gap_without_the_coupling_eV": 3.0, "r²SCAN_gap_with_the_coupling_eV": 2.99, "valence_top_at": "near k = (0.33, 0.33, 0)", "conduction_bottom_at": "Γ", "valence_spin_splitting_meV": 0, "valence_spin_splitting_coefficient_α_eV_Å": 0, "conduction_split_off_energy_eV": 0.007, "conduction_spin_splitting_meV": 0, "conduction_spin_splitting_coefficient_α_eV_Å": 0}, "measured": ["Measured on MgAl2S4 (Pnma): optical gap 4.33 eV (at 13 K, by optical absorption, on a single crystal)."], "ground_state": {"method": "r²SCAN", "program": "dft", "energy_above_hull_meV_per_atom": 19, "magnetic_order": "none"}, "notes_on_the_results": {"notes": ["Without the coupling, the conduction edge at Γ is a threefold level. With it, the edge there is twofold, counting spins, and a fourfold level lies 7.1 meV higher, which is the split-off energy.", "Without the coupling, the valence edge isn't a threefold level that lies clear of the other bands, so it gets no split-off energy.", "The remaining notes are on the crystal's structure and ground state.", "The crystal lies 19 meV per atom above another structure of this formula, a measured one (COD 1536643) in space group Pnma."]}, "run_times": {"this_property": ["r²SCAN+SOC single point with band energies (14 atoms, 4×4×4 k-mesh, with a search for the band edges over many further k-points): 6 s on 16 vCPUs (AMD EPYC)."]}}